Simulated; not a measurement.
{"property": "adsorption energy", "adsorbate": "EtOH", "adsorbate_name": "ethanol", "adsorbate_formula": "C2H6O", "surface": "Mo(110), with half a layer of O in threefold hollows (2×1)", "series": ["Adsorption of water and the alcohols, ROH, on Mo(110), with half a layer of O in threefold hollows (2×1), changing the group R", "Adsorption of ethyl compounds, EtX, on Mo(110), with half a layer of O in threefold hollows (2×1), changing the head group X", "Adsorption of EtOH on metals with adsorbed O, changing the metal, with its usual cover of O", "Adsorption of EtOH on the metals, nitrides and oxides that meet in selective deposition, changing the surface"], "definition": "The energy of the slab with one adsorbate, less those of the relaxed clean slab and the free adsorbate, so that a negative one means binding. It has no zero-point, thermal or spin–orbit term.", "method": "Plane-wave PAW DFT, with a dipole correction and Gaussian smearing of 0.2 eV, extrapolated to none. r²SCAN+rVV10 relaxed the slabs at a cutoff of 570 eV with a Γ-centred 3×3 mesh. rev-vdW-DF2 and vdW-DF2 each relaxed the lowest structure and its references again, with no search of its own (so a looser form may be lower in it) and with the slab scaled to its own lattice, at 510 eV (570 for vdW-DF2). The free adsorbate is in a box, at Γ with 0.01 eV of smearing, relaxed from a conformer that the learned potential OrbMol chose. The DFT code's cutoffs are the middle of a smooth edge, and its single points have its search for lower electronic states. The slab's runs have no spin.", "slab": "The slab was cut from the bulk crystal, with 4 atomic layers. The lowest 2 are held at the bulk's places. Its cell has 64 Mo and 8 O, and one adsorbate on one side, which is 0.89 per nm².", "search": "The learned potential PET-MAD with D3 and another learned potential proposed poses from 240 starts and 48 further moves. DFT took a few steps in 10 trials, and went on to relax 4. The search was for the whole molecule, and didn't look for its reactions, whose products may lie much lower. Starts were put in contact, so a barrier may lie between the gas and a structure here.", "known_errors": "This sort of face wasn't checked against measurements. On others r²SCAN+rVV10 mostly bound small adsorbates too strongly, with mean errors of 23% for atoms, radicals and CO on bare metals, 31% for other molecules there and 41% on bare conducting compounds. Against the RPA on its own structures, on Cu, Ru, Mo and TiN, r²SCAN+rVV10 bound molecules more strongly by 0.42 eV on average (44%, in 38 cases), and atoms and radicals by 0.45 eV (12%, in 17). rev-vdW-DF2 did so by 21% and 13%. In 70 random cases, two searches that were at least as thorough as this one differed by over 0.05 eV in five (by up to 1.2 eV, or about 50%), and in a sixth only one of them found a minimum with the molecule whole. So a lower structure is missed in a few per cent or more. In 25 cases, 1.3 to 2 times the area moved the energy by 0.02 eV on average (1%), and 0.19 at most. On ten metallic faces two more held layers moved CO's and O's energies by 0.06 eV on average (2%), and by 0.13 at most.", "notes": ["The pattern of O is borrowed from W(110)."], "adsorption_energy_eV": {"r²SCAN+rVV10": -1.12, "rev-vdW-DF2": -0.96, "vdW-DF2": -0.77}, "agreement": "The 3 functionals agree on the sign. They span 0.35 eV, or 31% of r²SCAN+rVV10's value.", "log10_of_the_desorption_rate_per_s": {"about": "Only an estimate, which takes the binding energy for the barrier. Its prefactor of 1e16 per second is assumed, and could be off by two or three powers of ten. Each 0.1 eV of error in the energy is about another, and r²SCAN+rVV10 mostly binds too strongly, so the true rate is probably higher, and may lie outside the range. A reaction may come first.", "150 °C": {"r²SCAN+rVV10": 3, "range_over_the_functionals": [3, 7]}, "300 °C": {"r²SCAN+rVV10": 6, "range_over_the_functionals": [6, 9]}}, "in_r²SCAN+rVV10": {"geometry": {"about": "A bond here is a distance within 0.4 Å of the sum of two covalent radii, or 0.3 Å with H.", "binding": "Its O is bonded to 2 Mo of the surface.", "bonds_to_the_surface": {"adsorbate O (which had bonds to 1 C and 1 H) to surface Mo (which had 1 O among its neighbours)": {"ang": [2.37], "bond_index_ICOBI": [0.17]}, "adsorbate O (which had bonds to 1 C and 1 H) to surface Mo (which had 2 O among its neighbours)": {"ang": [2.38], "bond_index_ICOBI": [0.17]}}, "height_of_its_lowest_O_over_the_outermost_O_ang": 0.87, "its_most_changed_bonds_free_and_adsorbed_ang": {"C–O": [[1.426, 1.469]], "O–H": [[0.96, 0.974]]}, "angles_free_and_adsorbed_deg": {"at its bonded O": [[108.3], [109.7]]}, "largest_move_in_the_slab_but_for_H_ang": {"Mo": 0.08}, "shortest_distance_to_its_periodic_images_ang": 7.99}, "parts_of_the_energy_eV": {"straining_the_slab": 0.1, "straining_the_adsorbate": 0.06, "joining_the_two_in_those_shapes": -1.28}, "rVV10's_term_within_the_whole_eV": -0.33, "bader_charges_e": {"net_on_the_adsorbate's_atoms": 0.07, "at_its_closest_bonds_before_and_after": {"surface Mo (which had 1 O among its neighbours)": [0.37, 0.52], "adsorbate O (which had bonds to 1 C and 1 H)": [-1.11, -1.17], "surface Mo (which had 2 O among its neighbours)": [0.62, 0.72]}}, "dipole_of_the_free_adsorbate_debye": 1.54, "work_function_clean_and_covered_eV": [5.17, 4.12], "d_band_centre_of_the_clean_site_from_the_fermi_level_eV": {"Mo": -0.37}, "structure": {"about": "In Å, from the slab's nearest atom, with z along the outward normal.", "cell_ang": [[10.891, 0.0, 0.0], [-3.63, 10.268, 0.0], [0.0, 0.0, 29.0]], "adsorbate": ["C 2.87 2.21 3.02", "C 1.93 2.71 1.95", "O 1.85 1.72 0.86", "H 3.86 2.04 2.60", "H 2.51 1.29 3.47", "H 2.95 2.96 3.80", "H 0.91 2.88 2.30", "H 2.31 3.62 1.48", "H 1.56 0.86 1.22"], "nearest_atoms_of_the_slab": ["O 0.00 0.00 0.00", "Mo 3.12 1.71 -1.14", "Mo 0.52 1.70 -1.11", "O 3.62 5.16 -0.02", "O 4.55 2.61 0.02", "Mo 2.20 4.38 -1.25", "O -0.92 2.61 0.00", "Mo 1.40 -0.93 -1.16", "O 5.44 0.03 0.00", "O 0.89 -2.54 -0.02", "Mo 4.01 -0.79 -1.20", "Mo -0.40 4.23 -1.14", "Mo 5.04 4.21 -1.14"]}}, "as_the_other_functionals_relaxed_it": {"rev-vdW-DF2": {"lattice_longer_by_percent": 0.1, "bond_from_its_O_to_Mo_ang": 2.38}, "vdW-DF2": {"lattice_longer_by_percent": 2.7, "bond_from_its_O_to_Mo_ang": 2.51}}, "orbital_levels_from_the_vacuum_eV": {"about": "An empty level within 1.2 eV of the vacuum is left out.", "r²SCAN+rVV10": {"free_adsorbate": {"highest_filled": -6.51}}}, "runs_below": "They are those on the slab with its adsorbate, and any that ran out of memory. The references' had like inputs, and are left out with their warnings. The first steps were stopped after six on purpose, which the DFT code can call a failure.", "run_times": ["relaxations with a learned potential, and not DFT (81 atoms): 25 s on one shared H100.", "search for poses with the learned potential PET-MAD-S 1.6.0 and D3 (81 atoms): 697 s on 16 vCPUs (AMD EPYC).", "r²SCAN+rVV10 first steps from several poses in the DFT code, 3 runs (81 atoms): 1,128 to 2,787 s each on 8 vCPUs (AMD EPYC, Intel Xeon).", "r²SCAN+rVV10 relaxation, 4 runs (81 atoms): 406 to 1,226 s each on 8 vCPUs (AMD EPYC).", "r²SCAN+rVV10 single point, 2 runs (81 atoms): 196 to 447 s each on 16 vCPUs (AMD EPYC).", "run in the DFT code that needed more memory, 2 runs: 223 to 353 s each on 8 vCPUs (AMD EPYC).", "rev-vdW-DF2 relaxation (81 atoms): 526 s on 8 vCPUs (AMD EPYC).", "rev-vdW-DF2 single point (81 atoms): 76 s on 16 vCPUs (AMD EPYC).", "vdW-DF2 relaxation (81 atoms): 582 s on 16 vCPUs (AMD EPYC).", "vdW-DF2 single point (81 atoms): 72 s on 16 vCPUs (AMD EPYC)."]}